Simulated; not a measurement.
{"formula": "Ca4OCl6", "space_group": "P6_3mc", "property": "lattice thermal conductivity", "of": {"temperature_K": 300}, "method": {"name": "the phonons' Boltzmann equation with three-phonon, four-phonon and isotope scattering, and wave-like tunnelling between branches, on forces from r²SCAN", "program": "The DFT code, phono3py 4.13 and FourPhonon 1.3, with our own scripts for the force constants", "known_error": "In our test of r²SCAN near 300 K on 7 crystals with such strongly damped phonons, it was typically a factor of 1.4 from the measured value, and mostly too low."}, "notes": ["The crystal is taken as perfectly ordered, and any mixing of its elements on one kind of site, as in a solid solution, would usually lower the conductivity, and greatly if their masses differ widely.", "The conductivity is a mean over directions, for the perfect lattice as it is at 0 K, whether or not that survives to this temperature.", "The force constants were fitted to the forces in 64 randomly displaced supercells, with Born charges found by perturbation theory with r²SCAN.", "The strongest bonds set the cubic forces' share, which says little of a loosely held atom.", "The carriers' medians are weighted by the heat that each mode carries, and that of the free path needn't be the product of the other two. These medians follow whichever modes still carry the heat, so more scattering can raise them.", "Branches are counted from the lowest at each wavevector.", "The phonons' mesh has 441 wavevectors, and a listed mode's share of the heat is that of all its equivalent wavevectors together. The modes nearest Γ also stand for the longer waves that the mesh misses, so their shares, and those of the lowest frequencies, depend on the mesh. The four-phonon rates are sampled at random, so the lifetime and share of a mode that is scattered mostly that way can be far off.", "Tunnelling between branches is in the conductivity, and is left out of the shares of the heat and of the medians.", "An element's sites are numbered in the order in which the structure lists them.", "Wavevectors q are in the reciprocal axes of the conventional cell.", "The remaining notes are on the crystal's structure and ground state.", "The gap of a halide in r²SCAN is typically 25 to 35% too narrow, by our tests."], "caution": "Some of these results are doubtful; see the notes after them.", "structure": {"cell": {"a": 9.055, "c": 6.849}, "sites": [["Ca", "2b", "1/3", "2/3", 0], ["Ca", "6c", 0.1985, 0.8015, 0.4267], ["O", "2b", "1/3", "2/3", 0.3209], ["Cl", "6c", 0.1372, 0.8628, 0.0425], ["Cl", "6c", 0.4635, 0.5365, 0.7178]], "relaxed_in": "r²SCAN", "starting_structure": "a calculated one from the Materials Project"}, "values": {"conductivity_W_per_m_K": 1.0, "conductivity_by_axis_W_per_m_K": {"a": 0.96, "b": 0.96, "c": 1.1}, "isotopically_pure_conductivity_W_per_m_K": 1.0, "conductivity_in_100_nm_grains_W_per_m_K": 0.93, "conductivity_by_axis_within_one_100_nm_grain_W_per_m_K": {"a": 0.89, "b": 0.89, "c": 1.0}, "frequency_below_which_heat_is_carried_in_100_nm_grains_cm-1": {"50%": 51, "90%": 206}, "percent_of_heat_by_the_lowest_three_branches_in_100_nm_grains": 66, "lattice_thermal_diffusivity_mm2_per_s": 0.59, "isochoric_heat_capacity_MJ_per_m3_K": 1.73, "heat_carriers": {"median_free_path_nm": 10, "median_speed_km_per_s": 2.4, "median_lifetime_ps": 2.9, "percent_of_heat_capacity_that_carries_half_the_heat": 0.58}, "frequency_below_which_heat_is_carried_cm-1": {"50%": 43, "90%": 194}, "percent_of_heat_by_frequency_cm-1": {"0 to 25": 17, "25 to 50": 38, "50 to 75": 18, "75 to 100": 3, "100 to 125": 4, "125 to 150": 4, "150 to 175": 3, "175 to 200": 4, "200 to 225": 2, "225 to 250": 2, "over 250": 5}, "percent_of_heat_by_branch": {"1": 19, "2": 23, "3": 29, "4": 1, "5": 0, "6": 1, "7 to 66": 27}, "modes_that_carry_the_most_heat": [{"branch": 3, "at": "q = (1/7, 0, 1/9)", "equivalent_wavevectors": 12, "frequency_cm-1": 40, "speed_km_per_s": 4.7, "lifetime_ps": 5.9, "percent_of_heat": 7.5}, {"branch": 3, "at": "q = (1/7, 0, 0)", "equivalent_wavevectors": 6, "frequency_cm-1": 31, "speed_km_per_s": 5.0, "lifetime_ps": 6.4, "percent_of_heat": 5.4}, {"branch": 3, "at": "q = (0, 0, 1/9)", "equivalent_wavevectors": 2, "frequency_cm-1": 29, "speed_km_per_s": 5.3, "lifetime_ps": 15, "percent_of_heat": 4.6}, {"branch": 1, "at": "q = (1/7, 0, 0)", "equivalent_wavevectors": 6, "frequency_cm-1": 15, "speed_km_per_s": 2.5, "lifetime_ps": 21, "percent_of_heat": 4.5}, {"branch": 2, "at": "q = (1/7, 0, 1/9)", "equivalent_wavevectors": 12, "frequency_cm-1": 24, "speed_km_per_s": 2.9, "lifetime_ps": 9.0, "percent_of_heat": 4.3}, {"branch": 1, "at": "q = (1/7, 0, 1/9)", "equivalent_wavevectors": 12, "frequency_cm-1": 20, "speed_km_per_s": 2.4, "lifetime_ps": 7.8, "percent_of_heat": 2.7}, {"branch": 3, "at": "q = (1/7, 0, 2/9)", "equivalent_wavevectors": 12, "frequency_cm-1": 61, "speed_km_per_s": 4.4, "lifetime_ps": 2.9, "percent_of_heat": 2.5}, {"branch": 2, "at": "q = (1/7, 0, 0)", "equivalent_wavevectors": 6, "frequency_cm-1": 15, "speed_km_per_s": 2.5, "lifetime_ps": 10, "percent_of_heat": 2.2}], "heat_capacity_weighted_anharmonic_linewidth_percent_of_frequency": 4.8, "cubic_forces_at_classical_thermal_displacements_percent_of_harmonic": 19, "four_phonon_percent_of_heat_carrying_phonons_scattering": 16, "tunnelling_percent_of_conductivity": 40}, "ground_state": {"method": "r²SCAN", "program": "dft", "energy_above_hull_meV_per_atom": 0, "magnetic_order": "none"}, "notes_on_the_results": {"notes": ["The conductivity would be 13% higher without four-phonon scattering, and unchanged in the relaxation-time approximation.", "Our own correction for the longest sound waves, which phono3py's mesh samples poorly, gives 9% of the conductivity.", "The grains' walls are taken to scatter every phonon. The conductivity in grains includes 0.41 W/(m K) of tunnelling, which was calculated again with the walls' scattering added to the modes' widths. The values by axis within one grain include tunnelling.", "Tunnelling isn't calculated again for the mean values without four-phonon scattering and with one isotope of each element, but is held at 0.41 W/(m K).", "By the fitted force constants, the lowest optical mode at Γ is 71 cm⁻¹, with 64% of its kinetic energy on Ca (51% on Ca1 and 12% on Ca2) and 36% on Cl (33% on Cl2); and the lowest mode of the waves that double the cell, at M, is 43 cm⁻¹, moving the atoms mostly perpendicular to c, with 51% of its kinetic energy on Ca (30% on Ca2 and 21% on Ca1) and 44% on Cl (31% on Cl2 and 14% on Cl1). A mode can be low because its atoms are heavy, so these shares needn't show which atom is held most loosely.", "At 300 K its phonons are strongly damped. Heat then also shifts their frequencies, which is left out, and can change the value by a third or more.", "A separate calculation of its harmonic spectrum, by frozen waves, found no imaginary mode at its own wavevectors."]}, "run_times": {"this_property": ["Drawing of randomly displaced supercells: 2 s on 4 vCPUs (AMD EPYC).", "r²SCAN single point, 68 runs: from 8 s (66 atoms, 4 k-points) to 31 s (110 atoms, 4 k-points) on 16 vCPUs (AMD EPYC), summing to 20 min.", "r²SCAN DFPT permittivity and Born charges with their ground state (22 atoms, 36 k-points, further k-points of its own for the field's response): 19 s on 16 vCPUs (AMD EPYC).", "phono3py and FourPhonon, phonon Boltzmann transport with three-phonon scattering and randomly sampled four-phonon processes, after a fit of force constants to given forces (22 atoms, 441 three-phonon q-points): 4.5 min on 16 vCPUs (AMD EPYC).", "Together these used 6.5 vCPU-hours."]}}